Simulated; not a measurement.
{"formula": "Ta3Nb4Mo2", "space_group": "C2/m", "property": "orbital make-up of the electronic states", "method": {"name": "r²SCAN, with Löwdin's projections of the states", "program": "our DFT code", "known_error": "In our tests on 61 crystals, our DFT code and VASP agreed within 0.05 eV on a centre and 1 point on a share nine times in ten, but another choice of orbitals often changes a share by 10 to 60% of itself, and typically moves a centre by 0.1 eV, or by 0.3 for an early metal's d and 0.7 for a metal's p."}, "notes": ["Our DFT code projects the states on free atoms' orbitals, made orthogonal by Löwdin's method, and our own script averages over energy, so counts and shares are approximate.", "A shell's centre is the mean energy of the middle 80% of its filled states, over all its element's atoms, and its marks are the means around their 10% and 90% points. Its count includes its share of the bonds, so a formally empty shell has one too.", "Energies are from the Fermi level, and states are counted down to −17 eV. A shell may have gaps between its marks, so its centre is a mean and needn't be a level. Weight in a distant band can pull a mark far out, and the centre too.", "Densities of states are of both spins, and are converged to about 5%, except beside narrow peaks and in dips. Those at the Fermi level are averaged over about 0.1 eV, so beside a steep edge they take in its tail.", "The rest of the states lies in shells that aren't named, such as most elements' outer s, or in no orbital, as between the atoms. Most metals' empty p shells aren't projected on, so their neighbours' counts and shares take in part of that weight.", "These states are calculated without spin–orbit coupling, which would split Ta 5d."], "structure": {"cell": {"a": 13.929, "b": 3.244, "c": 7.308, "beta": 108.46}, "sites": [["Ta", "2a", 0, 0, 0], ["Ta", "4i", 0.1117, 0, 0.6784], ["Nb", "4i", 0.2192, 0, 0.3257], ["Nb", "4i", 0.4431, 0, 0.6651], ["Mo", "4i", 0.3309, 0, 0.9986]], "relaxed_in": "r²SCAN", "starting_structure": "a calculated one from the Alexandria database"}, "values": {"filled_shells": {"Ta 5d": {"electrons_per_atom": 3.9, "centre_eV": -1.84, "lower_mark_eV": -3.6, "upper_mark_eV": -0.4}, "Nb 4d": {"electrons_per_atom": 4.3, "centre_eV": -1.74, "lower_mark_eV": -3.6, "upper_mark_eV": -0.3}, "Mo 4d": {"electrons_per_atom": 5.3, "centre_eV": -2.04, "lower_mark_eV": -3.8, "upper_mark_eV": -0.5}}, "states_at_the_fermi_level_per_eV_per_atom": 1.06, "mean_states_per_eV_per_atom_in_ranges_from_the_fermi_level": {"−1.5 to 0 eV": 1.34, "−0.3 to 0 eV": 1.25, "0 to 0.3 eV": 0.89, "0 to 1.5 eV": 0.54}, "shares_at_the_fermi_level_percent": {"Nb 4d": 44, "Ta 5d": 28, "Mo 4d": 14, "the rest": 14}, "states_at_the_fermi_level_per_eV_per_atom_of_its_element": {"Ta 5d": 0.88, "Nb 4d": 1.06, "Mo 4d": 0.68}}, "ground_state": {"method": "r²SCAN", "program": "our DFT code", "energy_above_hull_meV_per_atom": 38, "magnetic_order": "none"}, "notes_on_the_results": {"notes": ["Within 1.5 eV of the Fermi level the density of states, per eV and atom and averaged over about 0.1 eV, is highest (1.64) at −0.50 eV. It stays above half of that from −2.12 to +0.18 eV, which reaches beyond those 1.5 eV. Within 1.5 eV of the Fermi level it is lowest (0.41) at +0.75 eV."]}, "run_times": {"this_property": ["Our DFT code, r²SCAN single point with density of states (9 atoms, 605 k-points, 4,410-point k-mesh for the density of states): 72 s on 16 vCPUs (AMD EPYC)."]}}